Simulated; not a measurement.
{"material": "amorphous SiO₂/largely crystalline HfO₂ with an oxide layer of 50% Lu and 50% Mg", "family": "dipole layers between amorphous silica and largely crystalline hafnia", "design": {"dopant": "Mg", "codopant": "Lu", "share": 50}, "added_cations_1e14_per_cm2": {"Lu": 3.63, "Mg": 3.63}, "method": "Learned potentials made this structure. NEP89 quenched the two films, and PET-MAD relaxed them, and then, with every mass set to 25 u, melted the middle of the stack at 5000 K, held it at 3200 K for 4.5 ps, cooled it to 1400 K in 9 ps and then to 100 K, and relaxed it. r²SCAN at 500 eV (PAW, Γ point, dipole correction) then relaxed it for up to 12 steps, towards 0.12 eV/Å. Atoms tagged 0 stayed where the potentials put them, and those tagged 2 moved as one body. The undoped stacks' and crystalline oxides' values were calculated beforehand in the DFT code, with the same PAW files. A threshold shift is the vacuum step of a blank, which is the same stack with a layer of HfO₂, less this stack's.", "check_against_measurements": "This method missed its check: for six elements, differences between mean shifts were 0.32 V off, where 0.25 was allowed and predicting no change gives 0.44. That supports a large change's direction, and not its size. The other quantities are unchecked. No measured shift was compared for Lu.", "limits": "There is no silicon channel, gate metal or fixed charge, and the layer was put at the interface by hand. The potentials have no explicit long-range electrostatics. PET-MAD's energies favour large dipoles more than r²SCAN's do, so it probably exaggerates differences between layers. The slab's free faces can set its gap. The melt's height is fixed by an assumed volume for each oxide, which the added thickness mostly repeats.", "note": "This is one small glass. Its step scatters from glass to glass by 0.6 to 1.2 V, depending on the layer, so only the mean of many is a prediction. A state's shares are as the DFT code divides it among the atoms, and another division would give other shares.", "zero_of_the_shifts": "The blank only adds HfO₂ to HfO₂, which should shift nothing, yet its vacuum step lies 0.26 ± 0.05 V from that of the stack with no layer, for an unknown cause. So the zero of these shifts is unsure by about that much, and those from the blank were mostly more negative than the measured ones.", "threshold_shift_of_all_cells_V": {"mean": -0.289, "standard_error": 0.077, "cells": 128, "mean_from_the_stack_with_no_layer": -0.025}, "r2SCAN": {"vacuum_step_hafnia_less_silica_eV": -1.104, "slab_gap_eV": 4.154, "highest_filled_state_shares": {"O": 0.92, "Si": 0.0, "Hf": 0.05, "Mg": 0.0, "Lu": 0.03}, "lowest_empty_state_shares": {"O": 0.51, "Si": 0.02, "Hf": 0.34, "Mg": 0.03, "Lu": 0.1}, "threshold_shift_V": -0.841, "largest_force_left_eV_per_angstrom": 0.065, "dopants": {"Lu": {"effective_coordination_number": 5.01, "oxygen_bond_angstrom": 2.219, "share_of_its_oxygens_on_Si": 0.57, "share_of_its_oxygens_on_Hf": 0.48}, "Mg": {"effective_coordination_number": 4.24, "oxygen_bond_angstrom": 2.062, "share_of_its_oxygens_on_Si": 0.4, "share_of_its_oxygens_on_Hf": 0.53}}, "Si_O_Si_bridges": 43, "oxygens_on_one_Si": 10, "O_O_bonds": 0}, "structure_from_the_learned_potentials": {"cell_angstrom": [10.5, 10.5, 29.0], "elements": "O O O O O Si Si O Si Si Si Si O O O O O O Si O O O Si O Si Si O Si Si O O O O O O Si O O O O Si O O O O Si Si Si O O O Si Si Si O O O O O O O Si O O O Si O O Si Si O O Hf Hf O Hf Hf O Hf O O O O O Hf O O O O Hf O O Hf Hf Hf Hf Hf O Hf O O Hf Hf O O O O O O O O Hf O O Hf O Hf O O O O O Hf O O Hf O O O O O Hf O O O O Hf O Hf O O O Hf O Mg O Lu O Mg O O Lu O Mg Lu Mg O O Lu O O O", "tags": "111000101010110100111100010011000101110011101011010100111101110001110000212121122211121111122121111122212111222222222221211111122122211121121222111111111111111111", "positions_angstrom": [[7.375, 0.718, 9.844], [1.107, 7.997, 9.591], [10.364, 6.972, 18.399], [3.056, 2.138, 5.453], [9.836, 2.84, 7.746], [6.588, 8.017, 8.702], [9.202, 8.193, 11.432], [6.633, 6.939, 7.498], [2.694, 8.25, 9.449], [5.746, 5.693, 7.01], [6.41, 1.577, 10.792], [9.728, 3.36, 6.191], [9.282, 9.56, 10.58], [4.34, 2.118, 13.481], [7.892, 8.933, 8.548], [3.473, 10.126, 12.952], [4.562, 0.267, 6.62], [6.863, 2.815, 7.686], [6.344, 7.165, 11.782], [9.951, 2.886, 12.189], [5.041, 0.771, 11.164], [6.308, 7.273, 10.136], [1.737, 2.535, 6.286], [1.404, 1.349, 7.363], [3.181, 6.99, 6.866], [0.56, 6.533, 9.991], [0.522, 5.616, 8.695], [4.098, 9.515, 7.487], [9.33, 9.162, 13.957], [5.957, 0.101, 13.496], [2.936, 9.624, 8.638], [5.341, 8.984, 8.376], [10.031, 4.957, 6.316], [8.491, 8.037, 14.766], [1.696, 6.51, 6.465], [0.693, 2.092, 11.422], [3.276, 8.335, 10.928], [10.458, 9.565, 15.074], [3.284, 7.019, 8.5], [5.412, 4.876, 8.372], [4.654, 0.724, 12.738], [0.4, 1.74, 9.876], [6.372, 5.741, 12.574], [1.871, 3.975, 7.055], [1.898, 3.224, 11.4], [6.883, 3.196, 6.091], [10.191, 3.556, 13.669], [1.94, 4.67, 12.086], [3.531, 8.483, 6.364], [3.285, 4.998, 12.888], [0.426, 2.668, 5.331], [3.638, 8.523, 12.483], [5.512, 3.273, 8.486], [0.095, 1.511, 8.318], [9.611, 6.836, 10.646], [0.485, 2.48, 14.602], [1.559, 5.849, 11.054], [10.143, 8.467, 12.723], [6.562, 4.777, 5.961], [5.296, 10.06, 15.984], [1.108, 0.832, 12.271], [8.51, 10.191, 9.315], [9.449, 0.382, 8.22], [4.343, 6.039, 6.286], [8.344, 2.953, 5.483], [7.307, 0.999, 13.591], [5.809, 2.894, 10.039], [5.186, 8.047, 12.514], [0.892, 5.282, 7.156], [4.426, 1.811, 6.244], [4.299, 2.592, 7.667], [5.72, 2.302, 5.396], [7.412, 1.787, 23.239], [0.49, 3.033, 19.484], [2.159, 0.644, 23.659], [0.587, 8.482, 19.558], [3.911, 1.794, 23.239], [5.625, 9.527, 20.08], [9.159, 0.392, 18.244], [2.156, 5.897, 23.667], [0.409, 3.047, 21.66], [9.159, 8.337, 23.608], [5.789, 6.59, 15.878], [9.477, 1.675, 19.763], [3.82, 3.392, 19.24], [5.664, 0.644, 23.662], [2.546, 4.474, 15.986], [0.39, 9.602, 17.854], [7.857, 3.785, 17.715], [7.523, 2.803, 19.489], [9.173, 4.209, 19.993], [0.407, 5.573, 21.852], [3.907, 7.047, 23.236], [7.261, 8.454, 19.372], [9.16, 9.705, 22.13], [4.523, 4.934, 16.443], [8.91, 5.431, 18.301], [5.648, 4.172, 14.957], [9.684, 8.006, 16.515], [3.7, 5.156, 18.35], [9.157, 5.895, 23.669], [0.408, 1.79, 23.24], [5.66, 9.708, 22.134], [4.624, 2.981, 17.352], [5.659, 5.9, 23.666], [2.248, 7.214, 19.254], [9.17, 9.392, 19.965], [2.079, 4.209, 20.075], [7.412, 0.322, 21.841], [5.658, 3.086, 23.614], [9.16, 3.082, 23.622], [2.158, 9.711, 22.13], [2.156, 8.338, 23.602], [0.408, 8.299, 21.649], [7.41, 7.044, 23.239], [0.408, 0.326, 21.844], [9.159, 4.454, 22.147], [7.418, 3.045, 21.66], [5.655, 8.34, 23.608], [7.744, 6.595, 19.333], [3.91, 8.299, 21.65], [0.421, 4.383, 17.879], [1.803, 5.964, 17.693], [8.608, 6.255, 16.508], [2.595, 1.162, 15.933], [4.822, 8.297, 16.549], [5.471, 7.782, 18.366], [7.414, 8.294, 21.652], [3.908, 5.572, 21.853], [2.11, 2.076, 18.62], [3.912, 0.325, 21.846], [5.659, 4.46, 22.144], [2.161, 3.085, 23.614], [10.015, 1.776, 17.086], [3.324, 6.79, 16.345], [5.715, 3.705, 19.915], [0.407, 7.046, 23.236], [3.416, 9.28, 17.732], [3.886, 8.531, 19.5], [9.158, 0.639, 23.66], [8.219, 9.038, 17.613], [7.411, 5.571, 21.852], [2.156, 4.458, 22.143], [3.911, 3.047, 21.657], [5.029, 4.118, 13.112], [0.778, 6.821, 16.064], [1.449, 0.483, 14.27], [7.308, 1.141, 18.456], [2.156, 0.255, 17.709], [0.766, 4.809, 13.302], [7.745, 7.952, 12.09], [2.095, 6.185, 14.568], [7.255, 1.77, 14.996], [1.384, 2.792, 16.416], [4.936, 1.587, 15.693], [8.561, 2.793, 16.074], [8.92, 4.129, 14.487], [2.704, 7.867, 13.572], [7.373, 5.844, 14.718], [2.177, 9.692, 20.015], [8.587, 0.013, 13.458], [7.147, 1.955, 12.215]]}, "structure_after_r2SCAN": {"cell_angstrom": [10.5, 10.5, 29.0], "elements": "O O O O O Si Si O Si Si Si Si O O O O O O Si O O O Si O Si Si O Si Si O O O O O O Si O O O O Si O O O O Si Si Si O O O Si Si Si O O O O O O O Si O O O Si O O Si Si O O Hf Hf O Hf Hf O Hf O O O O O Hf O O O O Hf O O Hf Hf Hf Hf Hf O Hf O O Hf Hf O O O O O O O O Hf O O Hf O Hf O O O O O Hf O O Hf O O O O O Hf O O O O Hf O Hf O O O Hf O Mg O Lu O Mg O O Lu O Mg Lu Mg O O Lu O O O", "tags": "111000101010110100111100010011000101110011101011010100111101110001110000212121122211121111122121111122212111222222222221211111122122211121121222111111111111111111", "positions_angstrom": [[7.419, 0.737, 9.808], [1.155, 7.99, 9.648], [10.73, 6.966, 18.366], [3.056, 2.138, 5.453], [9.836, 2.84, 7.746], [6.588, 8.017, 8.702], [9.29, 8.194, 11.417], [6.633, 6.939, 7.498], [2.731, 8.255, 9.459], [5.746, 5.693, 7.01], [6.484, 1.596, 10.773], [9.728, 3.36, 6.191], [9.328, 9.552, 10.553], [4.57, 2.042, 13.508], [7.892, 8.933, 8.548], [3.687, 10.062, 12.999], [4.562, 0.267, 6.62], [6.863, 2.815, 7.686], [6.468, 7.136, 11.782], [10.159, 2.834, 12.208], [5.142, 0.758, 11.155], [6.363, 7.272, 10.141], [1.737, 2.535, 6.286], [1.404, 1.349, 7.363], [3.181, 6.99, 6.866], [0.623, 6.508, 10.008], [0.522, 5.616, 8.695], [4.098, 9.515, 7.487], [9.565, 9.188, 13.924], [6.22, 0.014, 13.379], [2.936, 9.624, 8.638], [5.341, 8.984, 8.376], [10.031, 4.957, 6.316], [8.756, 8.042, 14.738], [1.696, 6.51, 6.465], [0.872, 2.05, 11.39], [3.419, 8.365, 10.885], [10.73, 9.56, 15.013], [3.284, 7.019, 8.5], [5.412, 4.876, 8.372], [4.865, 0.653, 12.745], [0.445, 1.726, 9.868], [6.589, 5.706, 12.543], [1.871, 3.975, 7.055], [2.062, 3.198, 11.313], [6.883, 3.196, 6.091], [10.479, 3.503, 13.667], [2.137, 4.638, 12.013], [3.531, 8.483, 6.364], [3.512, 4.955, 12.772], [0.426, 2.668, 5.331], [3.746, 8.478, 12.451], [5.512, 3.273, 8.486], [0.095, 1.511, 8.318], [9.676, 6.803, 10.67], [0.865, 2.47, 14.548], [1.679, 5.808, 11.003], [10.288, 8.476, 12.653], [6.562, 4.777, 5.961], [5.645, 10.034, 15.917], [1.35, 0.791, 12.212], [8.528, 10.179, 9.31], [9.449, 0.382, 8.22], [4.343, 6.039, 6.286], [8.344, 2.953, 5.483], [7.514, 0.986, 13.524], [5.835, 2.901, 10.037], [5.269, 7.94, 12.54], [0.892, 5.282, 7.156], [4.426, 1.811, 6.244], [4.299, 2.592, 7.667], [5.72, 2.302, 5.396], [7.798, 1.782, 23.208], [0.872, 3.057, 19.483], [2.545, 0.638, 23.628], [0.955, 8.485, 19.517], [4.297, 1.789, 23.208], [6.006, 9.522, 20.053], [9.508, 0.395, 18.187], [2.542, 5.892, 23.636], [0.795, 3.042, 21.629], [9.545, 8.332, 23.577], [6.2, 6.542, 15.929], [9.877, 1.677, 19.687], [4.196, 3.411, 19.204], [6.05, 0.638, 23.631], [2.873, 4.462, 16.001], [0.757, 9.612, 17.824], [8.195, 3.787, 17.688], [7.896, 2.805, 19.461], [9.55, 4.215, 19.955], [0.793, 5.567, 21.821], [4.293, 7.042, 23.206], [7.647, 8.439, 19.357], [9.546, 9.7, 22.099], [4.884, 4.936, 16.42], [9.284, 5.421, 18.242], [5.929, 4.167, 14.891], [10.019, 7.999, 16.457], [4.076, 5.177, 18.323], [9.543, 5.89, 23.639], [0.794, 1.785, 23.209], [6.046, 9.703, 22.103], [4.982, 2.976, 17.336], [6.045, 5.894, 23.635], [2.618, 7.22, 19.202], [9.545, 9.387, 19.938], [2.464, 4.221, 20.046], [7.798, 0.317, 21.811], [6.044, 3.08, 23.583], [9.546, 3.077, 23.591], [2.544, 9.706, 22.099], [2.542, 8.333, 23.572], [0.794, 8.293, 21.619], [7.796, 7.039, 23.208], [0.794, 0.32, 21.813], [9.545, 4.449, 22.116], [7.804, 3.04, 21.63], [6.041, 8.334, 23.578], [8.113, 6.581, 19.274], [4.296, 8.294, 21.62], [0.781, 4.382, 17.856], [2.156, 5.962, 17.655], [9.001, 6.22, 16.43], [2.918, 1.119, 15.92], [5.204, 8.28, 16.526], [5.845, 7.773, 18.348], [7.8, 8.289, 21.621], [4.294, 5.566, 21.823], [2.442, 2.085, 18.564], [4.298, 0.32, 21.815], [6.045, 4.454, 22.113], [2.547, 3.08, 23.583], [10.272, 1.735, 16.948], [3.715, 6.778, 16.24], [6.09, 3.709, 19.886], [0.793, 7.041, 23.205], [3.799, 9.255, 17.698], [4.269, 8.514, 19.47], [9.544, 0.633, 23.629], [8.586, 9.02, 17.585], [7.797, 5.566, 21.822], [2.542, 4.453, 22.112], [4.297, 3.042, 21.626], [5.267, 4.089, 13.066], [1.149, 6.843, 16.04], [1.763, 0.462, 14.226], [7.658, 1.142, 18.44], [2.517, 0.224, 17.702], [1.01, 4.776, 13.273], [7.835, 7.974, 12.089], [2.416, 6.11, 14.536], [7.444, 1.753, 14.928], [1.704, 2.76, 16.4], [5.186, 1.558, 15.691], [8.766, 2.735, 16.045], [9.21, 4.052, 14.501], [2.717, 7.825, 13.447], [7.698, 5.815, 14.672], [2.558, 9.688, 19.979], [8.834, 0.048, 13.427], [7.282, 1.972, 12.167]]}, "run_times": ["melt and quench of 2 cells with the learned potential PET-MAD, 64 runs (162 atoms): 2,270 to 4,951 s each on 4 vCPUs (AMD EPYC, Intel Xeon).", "r²SCAN relaxation, 128 runs (162 atoms): 87 to 965 s each on 16 vCPUs (AMD EPYC, Intel Xeon).", "HSE06 single point, 4 runs (162 atoms): 624 to 1,263 s each on 16 vCPUs (AMD EPYC, Intel Xeon)."]}